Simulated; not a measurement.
{"formula": "Sc2HfFe", "space_group": "Pnma", "property": "magnetic ground state among collinear orders", "method": {"name": "r²SCAN", "program": "dft", "known_error": "On metals of V to Ni other than oxides and halides in our tests, it told rightly whether a magnet has a net moment or is an antiferromagnet in 82 of 96, made strong magnets' net moments 14% too large on average, and gave moments to 13 of 22 that have no magnetic order. Its competing phases and elements may have used any of our builds. Put on one zero, their energies agreed within 0.13 meV per atom in nine of ten, but about one magnetic run in fifty ended in another state."}, "notes": ["The moments are spins alone, and a site's is that within a sphere whose radius is about 0.4 of its atom's shortest bond.", "The values with spin–orbit coupling rest on a further run, with no atom moved and the spins started along c. All the others leave it out.", "r²SCAN puts the magnetic metals Cr, Fe and Co too low in energy beside many of their compounds, so one that has been made can seem unstable, most of all where that element is among its competing phases.", "Plain r²SCAN's moments in the antiferromagnetic metals that we tested were about right where the measured ones are large, but 1 to 2 μB too high where those are about 2 μB or less. Plain r²SCAN also gives moments, small or large, to many metals that have no magnetic order."], "caution": "Some of these results are doubtful; see the notes after them.", "values": {"magnetic_order": "antiferromagnetic", "kind_of_order_is_decided_in_this_method": true, "net_moment_μB_per_formula_unit": 0.0, "site_moments_μB": {"Sc": [0.08, -0.08], "Fe": [1.59, -1.59]}, "with_spin_orbit": {"sizes_of_spin_moments_μB": {"Fe": 1.58}}, "without_it_on_the_same_k_points": {"sizes_of_spin_moments_μB": {"Fe": 1.59}}, "list_of_orders": [{"order": "the ground state's order (spins opposed in all of the Fe–Fe pairs at 4.18 Å, all at 4.48 Å and none at 6.44 Å)", "energy_meV_per_magnetic_atom": -16.4}, {"order": "spins opposed in none of the Fe–Fe pairs at 4.18 Å, all at 4.48 Å and none at 6.44 Å", "energy_meV_per_magnetic_atom": -6.7}, {"order": "spins opposed in half of the Fe–Fe pairs at 4.18 Å, half at 4.48 Å and none at 6.44 Å", "energy_meV_per_magnetic_atom": -4.9}, {"order": "spins opposed in none of the Fe–Fe pairs at 4.18 Å, half at 4.48 Å and none at 6.44 Å", "energy_meV_per_magnetic_atom": -2.8}, {"order": "parallel spins", "energy_meV_per_magnetic_atom": 0}]}, "structure": {"cell": {"a": 6.534, "b": 8.432, "c": 5.866}, "sites": [["Sc", "8d", 0.1813, 0.0589, 0.176], ["Hf", "4c", 0.0408, 0.25, 0.6151], ["Fe", "4c", 0.3924, 0.25, 0.4764]], "relaxed_in": "r²SCAN", "starting_structure": "a guess, made by putting other elements into a known structure and scaling its cell"}, "ground_state": {"method": "r²SCAN", "program": "dft", "energy_above_hull_meV_per_atom": 162}, "notes_on_the_results": {"notes": ["By their coarse meshes of k-points, the list's energies can be several meV off.", "Spins are opposed in all of the Fe–Fe pairs at 4.21 Å and in all at 4.45 Å. The spins form alternating (011) layers, 2.2 to 2.6 Å apart.", "This is the lowest state found from 19 collinear starts. The list's distances and energies, per Fe, are from rougher runs with fewer k-points, on the structure relaxed from parallel spins. With the two compared states relaxed and with the full k-points, this state lies 25 meV per Fe below parallel spins. The list leaves out further states, from −2.8 up."]}}